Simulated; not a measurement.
{"formula": "NaCuO2", "space_group": "C2/m", "property": "large polarons", "method": {"name": "r²SCAN, by Fröhlich's model and Feynman's solution of it, from the band masses, the Born charges and the vibrations at Γ", "program": "dft", "known_error": "In our tests on six simple semiconductors and halides, the electrons' coupling lay within 20% of the value that follows from measurements in five (listed by Devreese, arXiv:cond-mat/0004497) and was half of it in CuCl (whose measured phonon we took from memory), and holes, edges of d or f bands and compounds of Pb, Bi or Po weren't tested."}, "notes": ["Masses are in electron masses, at the polar phonons' energy from each band edge, and α is the Fröhlich coupling. The model leaves out short-range forces, which can trap a carrier whatever its α.", "Here k is in the reciprocal vectors of the cell that is given.", "The remaining notes are on the crystal's structure and ground state.", "In our tests on oxides and fluorides of Cu or Ag that is beyond divalent, the gap in r²SCAN was typically 45 to 65% narrower than HSE06's, which may itself be too wide."], "caution": "Some of these results are doubtful; see the notes after them.", "structure": {"cell": {"a": 6.387, "b": 2.729, "c": 6.167, "beta": 122.13}, "sites": [["Na", "2a", 0, 0, 0], ["Cu", "2d", 0, 0.5, 0.5], ["O", "4i", 0.1589, 0, 0.727]], "relaxed_in": "r²SCAN", "starting_structure": "a measured one from the Crystallography Open Database"}, "values": {"electron_frohlich_coupling": 1.48, "electron_polaron_binding_meV": 81, "electron_polaron_mass_m_e": 1.2, "hole_frohlich_coupling": 2.45, "hole_polaron_binding_meV": 138, "hole_polaron_mass_m_e": 5.5, "mean_longitudinal_polar_phonon_meV": 55}, "ground_state": {"method": "r²SCAN", "program": "dft", "energy_above_hull_meV_per_atom": 0, "magnetic_order": "none"}, "notes_on_the_results": {"notes": ["ε∞ is 5.02 and ε₀ is 8.02, and 1/ε∞ − 1/ε₀, as a mean over directions, is 0.0821. The longitudinal polar modes that screen most lie between 33 and 88 meV.", "Electrons, at a point near k = (0, 0.28, 0.5): the conductivity mass is 0.87, and α uses ⟨√m⟩² = 1.0. Summed over the polar modes, α is 1.48, and with a mean phonon of 54 meV the length √(ħ/2mω) is 8.2 Å. The polaron is bound by 81.2 meV, and its mass is 1.2. By direction and band, the masses run from about 0.51 to 4.7 or more, so one mass stands for them only roughly.", "Holes, at the zone-boundary point k = (0, 0, 0.5): the conductivity mass is 3.0, and α uses ⟨√m⟩² = 3.4. Summed over the polar modes, α is 2.45, and with a mean phonon of 54 meV the length √(ħ/2mω) is 4.5 Å. The polaron is bound by 138 meV, and its mass is 5.5. With the band's anisotropy, the coupling is taken to add to the polaron's mass as α = 2.91 would in a round band. By direction and band, the masses run from about 1.8 to 10 or more, so one mass stands for them only roughly. So heavy a carrier, with so short a length, may really be a small polaron, which this model doesn't describe. Another valley at a point near k = (0.39, 0.48, −0.18), 0.06 eV further from the gap, is left out.", "With so narrow a calculated gap, ε∞ and a light band's mass can be far off, and the polarons' values with them."]}, "run_times": {"this_property": ["r²SCAN DFPT Γ-point phonons, permittivity and Born charges with their ground state (4 atoms, 480 k-points, further k-points of its own for the field's response): 14 s on 16 vCPUs (AMD EPYC).", "r²SCAN single point with band energies, 5 runs (4 atoms, 480 k-points): from 4 s (bands at 196 k-points) to 6 s (bands at 75 k-points) on 4 vCPUs, summing to 26 s.", "Together these used 5.5 vCPU-minutes."]}}